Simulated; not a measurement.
{"material": "amorphous SiO₂/largely crystalline HfO₂ with an oxide layer of 75% Th and 25% Mo", "family": "dipole layers between amorphous silica and largely crystalline hafnia", "design": {"dopant": "Mo", "codopant": "Th", "share": 75}, "added_cations_1e14_per_cm2": {"Mo": 1.81, "Th": 5.44}, "method": "Learned potentials made this structure. NEP89 quenched the two films, and PET-MAD relaxed them, and then, with every mass set to 25 u, melted the middle of the stack at 5000 K, held it at 3200 K for 4.5 ps, cooled it to 1400 K in 9 ps and then to 100 K, and relaxed it. r²SCAN at 500 eV (PAW, Γ point, dipole correction) then relaxed it for up to 12 steps, towards 0.12 eV/Å. Atoms tagged 0 stayed where the potentials put them, and those tagged 2 moved as one body. The undoped stacks' and crystalline oxides' values were calculated beforehand in the DFT code, with the same PAW files. A threshold shift is the vacuum step of a blank, which is the same stack with a layer of HfO₂, less this stack's.", "check_against_measurements": "This method missed its check: for six elements, differences between mean shifts were 0.32 V off, where 0.25 was allowed and predicting no change gives 0.44. That supports a large change's direction, and not its size. The other quantities are unchecked. No measured shift was compared for Mo. No measured shift was compared for Th.", "limits": "There is no silicon channel, gate metal or fixed charge, and the layer was put at the interface by hand. The potentials have no explicit long-range electrostatics. PET-MAD's energies favour large dipoles more than r²SCAN's do, so it probably exaggerates differences between layers. The slab's free faces can set its gap. The melt's height is fixed by an assumed volume for each oxide, which the added thickness mostly repeats.", "note": "This is one small glass. Its step scatters from glass to glass by 0.6 to 1.2 V, depending on the layer, so only the mean of many is a prediction. A state's shares are as the DFT code divides it among the atoms, and another division would give other shares.", "zero_of_the_shifts": "The blank only adds HfO₂ to HfO₂, which should shift nothing, yet its vacuum step lies 0.26 ± 0.05 V from that of the stack with no layer, for an unknown cause. So the zero of these shifts is unsure by about that much, and those from the blank were mostly more negative than the measured ones.", "threshold_shift_of_all_cells_V": {"mean": -0.302, "standard_error": 0.068, "cells": 125, "mean_from_the_stack_with_no_layer": -0.033}, "r2SCAN": {"vacuum_step_hafnia_less_silica_eV": -2.267, "slab_gap_eV": 2.373, "highest_filled_state_shares": {"O": 0.89, "Si": 0.01, "Hf": 0.01, "Th": 0.09, "Mo": 0.0}, "lowest_empty_state_shares": {"O": 0.4, "Si": 0.01, "Hf": 0.03, "Th": 0.0, "Mo": 0.57}, "threshold_shift_V": 1.251, "largest_force_left_eV_per_angstrom": 0.115, "dopants": {"Mo": {"effective_coordination_number": 4.14, "oxygen_bond_angstrom": 1.8, "share_of_its_oxygens_on_Si": 0.22, "share_of_its_oxygens_on_Hf": 0.67}, "Th": {"effective_coordination_number": 5.85, "oxygen_bond_angstrom": 2.341, "share_of_its_oxygens_on_Si": 0.43, "share_of_its_oxygens_on_Hf": 0.5}}, "Si_O_Si_bridges": 40, "oxygens_on_one_Si": 16, "O_O_bonds": 0}, "structure_from_the_learned_potentials": {"cell_angstrom": [10.5, 10.5, 30.0], "elements": "O Si O O O Si Si Si Si O O Si O O O O Si O O O O O O Si O Si O O O O O Si O O O O Si O O Si O O Si O Si Si O O O Si Si Si Si O Si Si O Si O O O Si Si O O O O O O O O O O Hf O O O Hf Hf Hf O O O Hf O O O O Hf Hf Hf Hf O Hf Hf O O O O O Hf Hf O O O Hf Hf Hf O O O O O O O Hf O O O O O O O Hf O O Hf Hf Hf O O Hf O O O O Hf O O O O O O Hf Th O O O O O O O Th O O Th Th O O Mo O Th Mo O Th O O O O O", "tags": "10011101111111000001100011010111011110101011100001010001110100000111000122221112212121111111212211222121222122221112111221121212211122112211221211111111111111111111111111", "positions_angstrom": [[10.06, 8.181, 15.595], [4.524, 10.298, 5.825], [1.972, 4.996, 6.371], [3.308, 0.118, 9.72], [1.753, 5.009, 10.445], [2.872, 1.176, 10.875], [3.104, 3.962, 6.941], [8.518, 8.873, 12.563], [9.232, 6.973, 14.796], [0.908, 8.773, 10.121], [7.493, 8.543, 11.303], [7.394, 9.746, 17.271], [1.295, 0.719, 11.275], [5.829, 3.452, 12.62], [4.598, 0.019, 7.463], [3.506, 0.895, 5.162], [0.924, 6.164, 6.836], [7.426, 4.479, 6.218], [9.435, 8.549, 8.535], [1.144, 6.06, 12.74], [8.77, 0.227, 9.758], [1.912, 10.171, 6.767], [0.801, 6.593, 8.405], [9.848, 1.529, 6.169], [8.558, 8.644, 17.65], [5.717, 4.842, 11.803], [3.828, 8.836, 5.601], [6.458, 0.419, 11.053], [4.62, 3.964, 6.274], [10.215, 4.072, 11.884], [4.365, 4.81, 10.87], [0.018, 7.613, 9.402], [3.237, 8.404, 8.12], [3.766, 1.054, 12.21], [10.14, 5.641, 14.831], [2.226, 6.052, 15.172], [0.881, 9.607, 11.512], [7.57, 10.186, 7.418], [1.425, 3.782, 14.207], [2.565, 8.672, 6.645], [9.865, 9.659, 12.133], [9.697, 3.078, 6.576], [6.03, 9.291, 11.125], [5.763, 6.108, 12.815], [1.146, 5.372, 14.201], [2.15, 1.126, 6.045], [9.974, 0.565, 7.482], [9.91, 5.659, 6.452], [6.497, 2.114, 6.805], [3.111, 4.264, 10.008], [7.138, 0.727, 6.235], [7.837, 1.22, 10.577], [8.919, 4.444, 6.924], [8.658, 4.427, 8.543], [4.135, 9.626, 8.748], [7.337, 4.078, 9.434], [5.333, 9.0, 9.68], [0.496, 5.405, 11.385], [6.092, 4.233, 8.42], [1.896, 9.012, 12.581], [2.488, 2.455, 6.941], [8.942, 10.105, 8.301], [6.124, 3.7, 6.877], [1.508, 7.546, 6.162], [8.492, 1.073, 5.39], [7.01, 4.92, 10.758], [7.421, 2.487, 9.722], [10.099, 6.564, 10.601], [3.309, 4.565, 8.406], [6.03, 0.002, 5.289], [0.724, 1.404, 5.312], [2.879, 2.667, 10.259], [3.576, 2.752, 23.02], [5.326, 3.869, 23.301], [0.079, 5.279, 22.82], [5.32, 5.24, 24.77], [0.518, 10.468, 17.012], [6.934, 10.071, 20.551], [7.328, 3.351, 19.891], [7.079, 1.286, 24.411], [7.077, 0.029, 22.829], [9.004, 3.718, 21.044], [1.825, 10.49, 24.783], [8.693, 7.04, 19.068], [7.074, 8.003, 23.012], [1.384, 1.321, 20.745], [2.171, 6.667, 20.328], [1.658, 7.951, 17.188], [0.393, 5.871, 20.793], [3.271, 0.714, 20.803], [0.072, 2.744, 19.725], [3.315, 6.728, 16.621], [3.564, 5.28, 22.82], [4.494, 9.64, 17.316], [8.83, 3.868, 23.304], [8.823, 5.242, 24.771], [3.932, 2.391, 20.202], [5.764, 4.259, 21.098], [8.832, 10.49, 24.781], [5.327, 10.49, 24.784], [5.324, 9.12, 23.311], [3.557, 8.153, 20.188], [3.573, 0.028, 22.827], [5.094, 9.438, 21.191], [0.079, 2.753, 23.022], [3.57, 6.531, 24.405], [1.827, 3.87, 23.308], [0.106, 10.142, 20.641], [0.078, 0.03, 22.823], [0.072, 8.004, 23.015], [5.33, 2.433, 24.831], [1.819, 7.683, 24.835], [4.805, 6.665, 20.702], [6.986, 3.88, 16.234], [7.091, 8.028, 19.953], [3.578, 1.283, 24.411], [1.997, 9.273, 21.172], [3.549, 10.092, 19.182], [8.763, 3.116, 18.429], [1.829, 2.432, 24.838], [5.324, 7.68, 24.833], [8.243, 2.32, 14.456], [4.008, 8.366, 15.563], [7.071, 6.533, 24.4], [3.63, 5.076, 17.789], [7.069, 5.279, 22.816], [8.533, 2.461, 16.491], [8.824, 9.121, 23.307], [0.078, 1.282, 24.411], [9.763, 0.948, 19.5], [9.027, 6.747, 21.031], [6.714, 6.31, 21.026], [7.08, 2.754, 23.017], [8.82, 7.683, 24.832], [3.176, 0.342, 16.49], [1.434, 4.085, 20.96], [1.822, 9.121, 23.308], [3.572, 8.004, 23.021], [4.078, 7.856, 18.229], [7.362, 5.52, 19.312], [1.823, 5.241, 24.782], [8.828, 2.433, 24.838], [8.789, 9.541, 21.243], [0.072, 6.535, 24.405], [6.084, 7.697, 14.326], [5.106, 0.535, 14.717], [5.17, 5.952, 15.98], [10.491, 8.616, 19.137], [10.339, 2.587, 15.883], [8.085, 0.574, 16.729], [1.474, 1.086, 14.312], [10.239, 5.755, 18.948], [1.993, 2.268, 16.261], [5.646, 3.643, 18.459], [6.295, 9.08, 16.304], [3.661, 4.532, 20.036], [10.284, 2.339, 13.307], [1.394, 2.937, 18.298], [4.316, 3.159, 15.932], [0.148, 8.839, 17.249], [6.907, 1.512, 20.333], [6.417, 1.48, 13.355], [5.344, 4.268, 16.781], [6.334, 10.12, 18.481], [3.215, 10.123, 13.961], [5.144, 9.05, 12.46], [7.594, 9.632, 13.65], [8.49, 1.627, 11.971], [7.805, 6.788, 15.472], [8.934, 7.45, 13.26]]}, "structure_after_r2SCAN": {"cell_angstrom": [10.5, 10.5, 30.0], "elements": "O Si O O O Si Si Si Si O O Si O O O O Si O O O O O O Si O Si O O O O O Si O O O O Si O O Si O O Si O Si Si O O O Si Si Si Si O Si Si O Si O O O Si Si O O O O O O O O O O Hf O O O Hf Hf Hf O O O Hf O O O O Hf Hf Hf Hf O Hf Hf O O O O O Hf Hf O O O Hf Hf Hf O O O O O O O Hf O O O O O O O Hf O O Hf Hf Hf O O Hf O O O O Hf O O O O O O Hf Th O O O O O O O Th O O Th Th O O Mo O Th Mo O Th O O O O O", "tags": "10011101111111000001100011010111011110101011100001010001110100000111000122221112212121111111212211222121222122221112111221121212211122112211221211111111111111111111111111", "positions_angstrom": [[9.966, 8.317, 15.538], [4.524, 10.298, 5.825], [1.972, 4.996, 6.371], [3.348, 0.138, 9.729], [1.702, 5.008, 10.428], [2.872, 1.206, 10.85], [3.104, 3.962, 6.941], [8.467, 8.936, 12.527], [9.125, 7.084, 14.791], [0.924, 8.771, 10.109], [7.443, 8.586, 11.28], [7.241, 9.942, 17.113], [1.316, 0.706, 11.24], [5.728, 3.474, 12.577], [4.598, 0.019, 7.463], [3.506, 0.895, 5.162], [0.924, 6.164, 6.836], [7.426, 4.479, 6.218], [9.435, 8.549, 8.535], [1.051, 6.144, 12.669], [8.751, 0.237, 9.753], [1.912, 10.171, 6.767], [0.801, 6.593, 8.405], [9.848, 1.529, 6.169], [8.43, 8.904, 17.548], [5.674, 4.875, 11.781], [3.828, 8.836, 5.601], [6.384, 0.449, 10.969], [4.62, 3.964, 6.274], [10.1, 4.153, 11.815], [4.318, 4.891, 10.855], [0.017, 7.627, 9.38], [3.237, 8.404, 8.12], [3.76, 1.123, 12.204], [10.034, 5.752, 14.794], [2.083, 6.277, 15.09], [0.854, 9.614, 11.489], [7.57, 10.186, 7.418], [1.332, 3.936, 14.19], [2.565, 8.672, 6.645], [9.824, 9.677, 12.068], [9.697, 3.078, 6.576], [5.986, 9.322, 11.088], [5.737, 6.143, 12.794], [1.038, 5.52, 14.15], [2.15, 1.126, 6.045], [9.974, 0.565, 7.482], [9.91, 5.659, 6.452], [6.497, 2.114, 6.805], [3.084, 4.298, 10.001], [7.138, 0.727, 6.235], [7.794, 1.223, 10.553], [8.919, 4.444, 6.924], [8.658, 4.427, 8.543], [4.135, 9.626, 8.748], [7.333, 4.097, 9.433], [5.32, 8.962, 9.656], [0.434, 5.45, 11.326], [6.092, 4.233, 8.42], [1.81, 9.022, 12.617], [2.488, 2.455, 6.941], [8.942, 10.105, 8.301], [6.124, 3.7, 6.877], [1.508, 7.546, 6.162], [8.492, 1.073, 5.39], [6.985, 4.937, 10.756], [7.422, 2.509, 9.719], [10.034, 6.597, 10.554], [3.309, 4.565, 8.406], [6.03, 0.002, 5.289], [0.724, 1.404, 5.312], [2.876, 2.697, 10.252], [3.341, 3.032, 22.865], [5.091, 4.149, 23.146], [-0.156, 5.559, 22.664], [5.084, 5.52, 24.615], [0.321, 10.711, 16.896], [6.718, 10.308, 20.374], [7.062, 3.568, 19.753], [6.844, 1.566, 24.256], [6.841, 0.309, 22.674], [8.727, 3.957, 20.921], [1.59, 10.77, 24.628], [8.44, 7.227, 18.859], [6.838, 8.283, 22.857], [1.149, 1.561, 20.582], [1.95, 6.929, 20.127], [1.566, 8.242, 17.13], [0.17, 6.156, 20.619], [3.047, 0.954, 20.627], [-0.185, 2.985, 19.605], [3.145, 6.967, 16.541], [3.329, 5.56, 22.664], [4.36, 9.887, 17.121], [8.594, 4.148, 23.149], [8.588, 5.522, 24.616], [3.682, 2.637, 20.037], [5.512, 4.516, 20.965], [8.596, 10.77, 24.626], [5.091, 10.77, 24.629], [5.088, 9.4, 23.156], [3.351, 8.412, 20.009], [3.338, 0.308, 22.672], [4.879, 9.692, 21.04], [-0.157, 3.033, 22.867], [3.334, 6.811, 24.25], [1.591, 4.15, 23.153], [-0.128, 10.384, 20.488], [-0.157, 0.31, 22.668], [-0.163, 8.284, 22.86], [5.095, 2.713, 24.676], [1.583, 7.963, 24.679], [4.574, 6.922, 20.552], [6.761, 4.061, 16.127], [6.878, 8.259, 19.763], [3.342, 1.563, 24.256], [1.786, 9.535, 21.022], [3.37, 10.341, 19.016], [8.496, 3.318, 18.321], [1.594, 2.712, 24.683], [5.089, 7.96, 24.678], [8.01, 2.512, 14.355], [3.859, 8.564, 15.449], [6.836, 6.813, 24.245], [3.356, 5.253, 17.637], [6.834, 5.559, 22.66], [8.317, 2.665, 16.358], [8.589, 9.401, 23.152], [-0.157, 1.562, 24.256], [9.494, 1.176, 19.374], [8.788, 6.982, 20.838], [6.484, 6.566, 20.856], [6.845, 3.034, 22.862], [8.584, 7.963, 24.677], [2.958, 0.556, 16.389], [1.196, 4.362, 20.83], [1.587, 9.401, 23.153], [3.336, 8.284, 22.866], [3.976, 8.099, 18.105], [7.104, 5.744, 19.149], [1.588, 5.521, 24.626], [8.592, 2.713, 24.683], [8.555, 9.784, 21.102], [-0.163, 6.815, 24.25], [5.993, 7.788, 14.244], [4.99, 0.554, 14.778], [4.991, 6.151, 15.904], [10.33, 8.836, 19.042], [10.125, 2.782, 15.772], [7.894, 0.767, 16.525], [1.309, 1.275, 14.269], [10.006, 5.954, 18.796], [1.799, 2.497, 16.177], [5.395, 3.88, 18.353], [6.176, 9.152, 16.22], [3.42, 4.775, 19.877], [10.093, 2.504, 13.293], [1.127, 3.196, 18.204], [4.11, 3.327, 15.786], [0.008, 9.071, 17.166], [6.594, 1.748, 20.204], [6.264, 1.477, 13.298], [5.121, 4.453, 16.646], [6.186, 10.388, 18.307], [3.022, 10.295, 13.941], [5.102, 9.125, 12.428], [7.551, 9.72, 13.606], [8.402, 1.596, 11.976], [7.714, 6.905, 15.501], [8.824, 7.514, 13.247]]}, "run_times": ["melt and quench of 2 cells with the learned potential PET-MAD, 64 runs (170 atoms): 2,316 to 6,025 s each on 4 vCPUs (AMD EPYC, Intel Xeon).", "r²SCAN relaxation, 127 runs (170 atoms): 137 to 1,621 s each on 16 vCPUs (AMD EPYC, Intel Xeon).", "HSE06 single point, 4 runs (170 atoms): 528 to 2,302 s each on 16 vCPUs (AMD EPYC, Intel Xeon)."]}